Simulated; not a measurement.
{"formula": "Pd9In2Sn", "space_group": "P4/mmm", "property": "optical response and colour of a metal", "method": {"name": "r²SCAN", "program": "dft", "known_error": "In our tests on 21 metals, its reflectance near 633 nm missed the measured one by 4 percentage points in the median, but by 19 to 28 in copper, TiN and AuAl₂, and in an earlier test by 38 in VN."}, "notes": ["The spectrum is that of independent particles, without local fields or spin–orbit coupling. The free electrons' damping isn't calculated, but taken as 0.1 eV. The transitions between bands are smeared by 0.1 eV, and their lifetimes, which would smooth peaks and dips, are left out.", "A reflectance is a flat surface's at normal incidence, and the colour is that of its mirror reflection in daylight. They and ε are means over polarisations. The film is free-standing and has that mean ε, and the sunlight is AM1.5G. The sphere is far smaller than the wavelength, and a value for a range is a mean over photon energy.", "The lowest plasmon is taken as the first energy at which ε₁ rises through zero with an ε₂ under 2, or under 5 if that zero is sharp."], "structure": {"cell": {"a": 3.997, "c": 12.017}, "sites": [["Pd", "1a", 0, 0, 0], ["Pd", "2e", 0, 0.5, 0.5], ["Pd", "2g", 0, 0, 0.3321], ["Pd", "4i", 0, 0.5, 0.1654], ["In", "2h", 0.5, 0.5, 0.334], ["Sn", "1c", 0.5, 0.5, 0]], "relaxed_in": "r²SCAN", "starting_structure": "a calculated one from the Alexandria database"}, "values": {"unscreened_plasma_energy_of_free_electrons_eV": 4.37, "least_unscreened_plasma_energy_over_polarisations_eV": 4.05, "polarisation_of_plasmon_and_onset": "across c", "lowest_plasmon_eV": null, "interband_onset_eV": null, "reflectance_percent": {"450 nm": 61, "550 nm": 65, "633 nm": 69, "650 nm": 68}, "permittivity_at_633_nm": {"ε1": -13, "ε2": 31}, "interband_ε2": {"0.5 eV": 43, "0.75 eV": 23, "1 eV": 25, "1.25 eV": 30, "1.5 eV": 42, "2 eV": 28, "3 eV": 11, "5 eV": 5.1}, "plasmonic_quality_−ε1/ε2_at_633_nm": 0.43, "colour_CIELAB": {"L*": 85, "a*": 1, "b*": 4, "C*": 4}, "sunlight_absorbed_by_an_opaque_piece_percent": 37, "daylight_through_a_10_nm_film_percent": 19, "width_of_hyperbolic_range_eV": 0.0, "absorption_of_a_small_sphere_in_water_um2_per_um3": {"400 to 700 nm": 15, "700 to 1350 nm": 3.7}, "mean_interband_ε2_from_800_to_2500_nm": 30}, "ground_state": {"method": "r²SCAN", "program": "dft", "energy_above_hull_meV_per_atom": 22, "magnetic_order": "none"}, "notes_on_the_results": {"notes": ["The free electrons' plasma energy is 4.37 eV (4.5 across c and 4.1 along c). The plasmon is given for light polarised across c, where the crystal conducts best. That polarisation's ε₁ first rises through zero at 0.88 eV, but with an ε₂ of 26 that is too damped to count as a plasmon. That polarisation has no plasmon up to 24 eV.", "Up to 8 eV, the mean ε₂ of the transitions between bands has a local peak of 41 at 1.6 eV. For light polarised across c, the ε₂ of the transitions between bands is already over 1 at 0.3 eV, the lowest energy that is looked at, so no onset is given.", "The absorption of a small sphere of it in water has no strong, clear peak between 0.5 and 5 eV, but rises to 94 μm² per μm³ by 5 eV. The sphere's plasmon needs ε₁ near −3.5 and a small ε₂.", "From 7.08 eV to 7.27 eV, ε₁ is negative for one polarisation and positive for another. But to count as hyperbolic it has to be larger in size than ε₂ in both, and no such range is 0.05 eV wide. Within that stretch it comes nearest at 7.18 eV, where ε is −0.07 + 3.6i across c and 0.06 + 3.6i along c."]}, "run_times": {"this_property": ["r²SCAN single point with independent-particle optics (12 atoms, 324 k-points, 162-point k-mesh for the optics, 206 bands, k·p interpolation between the k-points): 3.5 min on 4 vCPUs (AMD EPYC)."]}}